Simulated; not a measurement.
{"formula": "Rb2CrSnBr6", "space_group": "I4/mmm", "property": "magnetic ground state among collinear orders", "method": {"name": "r²SCAN+U+rVV10 (U = 1 eV on Cr)", "program": "dft", "known_error": "On oxides and halides with a U in our tests, it told rightly whether a magnet has a net moment or is an antiferromagnet in 158 of 184, missed measured ordered moments by 0.3 μB on average, and gave an order to 10 of 11 that really have none. Its competing phases and elements may have used any of our builds. Put on one zero, their energies agreed within 0.13 meV per atom in nine of ten, but about one magnetic run in fifty ended in another state."}, "notes": ["The moments are spins alone, and a site's is that within a sphere whose radius is about 0.4 of its atom's shortest bond.", "The values with spin–orbit coupling rest on a further run, with no atom moved and the spins started along c. All the others leave it out.", "With a U, an order of the d orbitals can distort a crystal far more than it really does."], "caution": "Some of these results are doubtful; see the notes after them.", "structure": {"cell": {"a": 7.822, "c": 10.86}, "sites": [["Rb", "4d", 0, 0.5, 0.25], ["Cr", "2a", 0, 0, 0], ["Sn", "2b", 0, 0, 0.5], ["Br", "4e", 0, 0, 0.2352], ["Br", "8h", 0.2409, 0.2409, 0]], "relaxed_in": "r²SCAN+U+rVV10 (U = 1 eV on Cr)", "starting_structure": "a calculated one from the Open Quantum Materials Database"}, "values": {"magnetic_order": "antiferromagnetic", "kind_of_order_is_decided_in_this_method": true, "net_moment_μB_per_formula_unit": 0.0, "site_moments_μB": {"Cr": [3.61, -3.61]}, "with_spin_orbit": {"sizes_of_spin_moments_μB": {"Cr": 3.59}}, "without_it_on_the_same_k_points": {"sizes_of_spin_moments_μB": {"Cr": 3.59}}, "list_of_orders": [{"order": "parallel spins", "energy_meV_per_magnetic_atom": 0}, {"order": "the ground state's order (spins opposed in 2/3 of the Cr–Cr pairs at 7.76 Å)", "energy_meV_per_magnetic_atom": 13.4}, {"order": "spins opposed in 1/4 of the Cr–Cr pairs at 7.76 Å", "energy_meV_per_magnetic_atom": 65}, {"order": "spins opposed in half of the Cr–Cr pairs at 7.76 Å", "energy_meV_per_magnetic_atom": 99}]}, "ground_state": {"method": "r²SCAN+U+rVV10", "program": "dft", "energy_above_hull_meV_per_atom": 54}, "notes_on_the_results": {"notes": ["By their coarse meshes of k-points, the list's energies can be several meV off.", "The crystal's relaxation began in space group Fm-3m with 10 atoms in the primitive cell, and didn't keep that symmetry.", "Spins are opposed in all of the Cr–Cr pairs at 7.75 Å and in none at 7.82 Å. The spins form alternating (001) layers, 5.4 Å apart. In the usual cubic axes of the undistorted crystal, they are (100) layers. With its spins parallel, the net moment is 4.00 μB per formula unit, which counts the spin outside the spheres too.", "This is the lowest state found from eight collinear starts. The list's distances and energies, per Cr, are from rougher runs with fewer k-points, on the structure to which parallel spins first relaxed. With the two compared states relaxed and with the full k-points, this state lies 7.8 meV per Cr below parallel spins.", "This order ends lower than in the list, after a relaxation that strains the crystal by up to 1.1% and shifts atoms by up to 0.04 Å.", "Parallel spins gain 14.6 meV per Cr on leaving the crystal's symmetry, under which the electrons share a degenerate level's orbitals equally. That comes from filling some of those orbitals rather than others, together with the distortion, and mostly from the filling if the atoms hardly move. The comparison of the orders allows for it.", "The electrons with a U may settle in several states, and this is the lowest that a search found in this cell. The orbitals with a U have less symmetry than the starting structure, and the atoms were free to follow.", "The crystal comes out as a metal with its U, which suits insulators: a U favours moments, and an order of charges or orbitals that would open a gap can be missed."]}}